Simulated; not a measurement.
{"formula": "Ti2MnSi3", "space_group": "P6_3/mmc", "property": "orbital make-up of the electronic states", "method": {"name": "r²SCAN, with Löwdin's projections of the states", "program": "our DFT code", "known_error": "In our tests on 61 crystals, our DFT code and VASP agreed within 0.05 eV on a centre and 1 point on a share nine times in ten, but another choice of orbitals often changes a share by 10 to 60% of itself, and typically moves a centre by 0.1 eV, or by 0.3 for an early metal's d and 0.7 for a metal's p."}, "notes": ["Our DFT code projects the states on free atoms' orbitals, made orthogonal by Löwdin's method, and our own script averages over energy, so counts and shares are approximate.", "A shell's centre is the mean energy of the middle 80% of its filled states, over all its element's atoms, and its marks are the means around their 10% and 90% points. Its count includes its share of the bonds, so a formally empty shell has one too.", "Energies are from the Fermi level, and states are counted down to −12 eV, or −17 for Ti 3d and Si 3p. A shell may have gaps between its marks, so its centre is a mean and needn't be a level. Weight in a distant band can pull a mark far out, and the centre too.", "Densities of states are of both spins, and are converged to about 5%, except beside narrow peaks and in dips. Those at the Fermi level are averaged over about 0.1 eV, so beside a steep edge they take in its tail.", "The rest of the states lies in shells that aren't named, such as most elements' outer s, or in no orbital, as between the atoms. Most metals' empty p shells aren't projected on, so their neighbours' counts and shares take in part of that weight.", "The remaining notes are on the crystal's structure and ground state.", "r²SCAN can give a metal moments that are too large, or that the real one lacks, and can choose the wrong order."], "caution": "The crystal's structure or ground state is in some doubt; see the notes after the results.", "values": {"filled_shells": {"Ti 3d": {"electrons_per_atom": 3.0, "centre_eV": -1.83, "lower_mark_eV": -5.4, "upper_mark_eV": -0.2}, "Mn 3d": {"electrons_per_atom": 6.1, "centre_eV": -1.95, "lower_mark_eV": -4.4, "upper_mark_eV": -0.5}, "Si 3p": {"electrons_per_atom": 3.0, "centre_eV": -4.89, "lower_mark_eV": -9.9, "upper_mark_eV": -1.8}}, "states_at_the_fermi_level_per_eV_per_atom": 0.6, "mean_states_per_eV_per_atom_in_ranges_from_the_fermi_level": {"−1.5 to 0 eV": 0.75, "−0.3 to 0 eV": 0.77, "0 to 0.3 eV": 0.6, "0 to 1.5 eV": 0.55}, "shares_at_the_fermi_level_percent": {"Ti 3d": 54, "Mn 3d": 28, "Si 3p": 8, "the rest": 10}, "states_at_the_fermi_level_per_eV_per_atom_of_its_element": {"Ti 3d": 0.97, "Mn 3d": 1.0, "Si 3p": 0.1}}, "structure": {"cell": {"a": 4.887, "c": 7.577}, "sites": [["Ti", "4f", "1/3", "2/3", 0.0622], ["Mn", "2a", 0, 0, 0], ["Si", "6h", 0.8313, 0.6626, 0.25]], "relaxed_in": "r²SCAN", "starting_structure": "a calculated one from the Open Quantum Materials Database"}, "ground_state": {"method": "r²SCAN", "program": "our DFT code", "energy_above_hull_meV_per_atom": 88, "magnetic_order": "antiferromagnetic"}, "notes_on_the_results": {"notes": ["Within 1.5 eV of the Fermi level the density of states, per eV and atom and averaged over about 0.1 eV, is highest (0.97) at −0.85 eV. It stays above half of that from −1.98 to +0.93 eV, which reaches beyond those 1.5 eV. Within 1.5 eV of the Fermi level it is lowest (0.47) at +1.00 eV.", "The remaining notes are on the crystal's structure and ground state.", "A non-collinear magnetic order, of which none was calculated, is likely to be lower."]}, "run_times": {"this_property": ["Our DFT code, r²SCAN single point with density of states (24 atoms, 175 k-points, 1,008-point k-mesh for the density of states, spin-polarised): 66 s on 16 vCPUs (AMD EPYC)."]}}